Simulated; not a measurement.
{"title": "HI splitting its H–I bond, from starts over Ga and NH, on GaN(10-10), with one OH on each top Ga and one H on each top N", "sort": "an etchant's dissociation", "process": "chemical etching, by neutral molecules or atoms in a vacuum, with no ions, light or solvent", "equation": "*NH + HI(g) → I (on 1 Ga) + *NH–H", "notation": "A star marks an atom that is bound to the rest of the solid, a dot a dangling bond, and (g) one molecule or atom in the gas.", "surface": "GaN(10-10), with one OH on each top Ga and one H on each top N.", "molecules": ["HI, hydrogen iodide"], "series": [{"series": "A molecule parts over two of the surface's atoms (the proton's relay: none; the surface: GaN(10-10), with one OH on each top Ga and one H on each top N; the atoms to which its halves are drawn: Ga and NH)", "what_changes": "the etchant", "here": "HI"}, {"series": "A molecule parts over two of the surface's atoms (the etchant: HI; the proton's relay: none; the atoms to which its halves are drawn: a cation and NH)", "what_changes": "the surface and its site", "here": "GaN(10-10), with one OH on each top Ga and one H on each top N; Ga and NH"}], "method": {"slab": "The slab was cut from the bulk crystal, with 4 bilayers and the same ending on its back. That and the lowest 2 bilayers are held. The best arrangements from annealing with the learned potential PET-MAD-S were at most 0.01 eV lower in DFT. For this record DFT relaxed all but the 66 held atoms of the slab's 132 (Ga₄₈N₄₈H₂₄O₁₂), in a periodic cell of 10.85 by 10.35 Å at 118° (0.99 nm²) that is 27.5 Å high. The cell's sides and the held atoms' places were set beforehand, with our DFT code, another plane-wave PAW code.", "dft": "Plane-wave PAW DFT in VASP 6.6.1, with a cutoff of 500 eV, the Γ point alone, Gaussian smearing of 0.01 eV and a dipole correction. Each gas is one molecule in a box, at the same cutoff. The PAW datasets are VASP's Ga_d, H_GW, I, N_GW_new and O_GW_new, whose projectors are applied in real space on slabs. Structures were converged on r²SCAN+rVV10's own forces, to 0.03 eV/Å unless a doubt says otherwise, by our optimiser, in which a learned potential only chooses the next point. Each energy is then a single point from a fresh start, with its total moment held at a whole number. Where a closed shell on a slab had orbitals that polarise easily, or a narrow gap, a start with opposed moments was tried too, and a triplet if that won, if the gap was narrow or, in r²SCAN+rVV10, if one atom had filled and empty levels close together. A molecule with a small gap was tried at other total moments. Other methods began from r²SCAN+rVV10's moments, and on a slab kept an open shell's total. The lowest state is given, and that search can miss a lower one. The values in HSE06-D3(BJ), rev-vdW-DF2 and RPBE are such single points on r²SCAN+rVV10's structures, and not those methods' own minima or saddles. RPBE has no dispersion term, so can put a state that dispersion binds, as it does a large adsorbed molecule, far too high. Short launches in RPBE start each run, seed its spins, and print the charges of r²SCAN+rVV10's orbitals, which they then hold still. Their energies and forces, of which VASP can warn, aren't used. HSE06's exact exchange is on VASP's coarser grid (PRECFOCK = Fast), which by an estimate puts about 1% of such cases off by 0.02 to 0.05 eV, or over 10% of a small value.", "search": "Paths were searched with the potential PET-MAD (PET-MAD-S 1.6, learned from r²SCAN without spin), with D3(BJ) added. From 6 choices of reacting atoms it relaxed 240 poses with the bonds half made, tried to climb from 9 of them to saddles, and drove the bonds from 78 other starts, and found 0 paths. The choices were of these sorts: over two bonded atoms; over two atoms that aren't bonded. One of the lowest paths was then tried in DFT. A path, or another reaction altogether, may exist. Beside those counts, a second search from 29 new starts, with another learned potential, offered DFT one further path.", "zero_point_terms": "They are harmonic, from the vibrations of 11 atoms at and around the reacting bonds, with all the others held. DFT's are from central differences of 0.03 Å, which soften the turning of an X–H, so that a free H₂'s or HF's reads up to about 200i cm⁻¹. "}, "known_errors": ["This sort of step hasn't been checked against measurements. Where 17 saddles from the same search were set against experiments, mostly for small molecules on silicon and metals, r²SCAN+rVV10's energy from the gas was off by 0.38 eV on average (70% of their mean size), and too low in 16. These checks, and any counts of repeated searches, are from calculations in our DFT code, another code. The quickest 26 of 28 steps that were searched afresh in both codes had the same sort of outcome, though in one a search found only a part of the path. Their r²SCAN+rVV10 barriers and other energies differed by a mean 0.018 eV (under 2%), and by at most 0.05 eV but for two reaction energies (0.13 and 0.28 eV), whose searches probably found different products. The other 2 weren't compared.", "In a random 44 steps with a whole barrier, a harder search from another seed moved that by a mean 0.04 eV (3%), and lowered no highest saddle by over 0.05 eV, but in two it found only a barrier 0.3 or 0.5 eV (5 or 48%) higher. Of eight with a partial or stray path, it lowered one by 1.05 eV (75% of those barriers' mean). Of 11 with no barrier, it gave a saddle in one. ", "Energies are electronic ones, extrapolated to no smearing, with no zero-point, thermal or entropy terms and no spin–orbit coupling. They hold for this slab and coverage, and the slab's size wasn't varied for this case."], "reacting_bonds": {"mechanism_searched": "The molecule's I is drawn towards Ga, but may end elsewhere. Its H goes to NH.", "where_the_product's_search_began": "over two bonded atoms", "bonds_to_form": ["N91–H134"], "bonds_to_break": ["I133–H134"], "pairs_that_the_search_drew_together": ["Ga85–I133"]}, "outcome": "No path for this step was found, so the barrier is unknown. The search ended thus: “It reacted in another way first.” The product is the lowest that a separate search with the potential found, relaxed by DFT.", "values": [{"quantity": "barrier", "definition": "No path was found.", "eV": null}, {"quantity": "reaction energy", "definition": "The energy of the surface after the step less that of the reactants apart. It's negative where the step releases energy.", "eV": {"r²SCAN+rVV10": 0.84, "HSE06-D3(BJ)": 0.74, "rev-vdW-DF2": 0.93, "RPBE": 1.75}, "agreement": "The slab's 3 methods with dispersion agree on the sign, and span 0.19 eV, or 23% of r²SCAN+rVV10's value. RPBE, without dispersion, has the same sign as r²SCAN+rVV10.", "zero_point_term_to_add_eV": {"r²SCAN+rVV10": 0.16}}], "states": {"about": "All of these are r²SCAN+rVV10's, unless a key names another method. An atom's number is its place in the cell, and a bonded neighbour is any atom within about 1.3 times the sum of the covalent radii, which at a saddle can be a mere contact. Energies count from the surface before the step, with any arriving gas far away. Stiff vibrations are the harmonic ones above 1300 cm⁻¹, of the atoms around the reacting bonds alone. A slab's gap and edges are those of the whole thin slab at its k-points, surface states and underside included, so they aren't the material's own. Where a molecule has no bound empty level, its LUMO is a state of its box. The dipole is the whole cell's, and is positive where its positive end is on top. Bader's charges are from VASP's smooth valence density, in basins that critic2 found, and in tests lay up to 0.23 e from those of our DFT code (about 6% of Si's, and 10% of H's). ", "in_order": [{"state": "the surface before the step", "is": "a minimum", "stiff_vibrations_per_cm": [3347, 3715], "bonded_neighbours_Å": {"Ga85": "O97 1.83, N79 1.94, N81 1.95, N91 1.95", "N91": "H109 1.03, Ga76 1.94, Ga74 1.94, Ga85 1.95"}, "bader_charges_e": {"Ga85": 1.7, "N91": -1.53}, "gap_eV": {"r²SCAN+rVV10": 2.88, "HSE06-D3(BJ)": 3.84}, "band_edges_from_the_vacuum_eV": {"r²SCAN+rVV10": {"highest_filled": -6.52, "lowest_empty": -3.64}, "HSE06-D3(BJ)": {"highest_filled": -7.14, "lowest_empty": -3.3}}, "dipole_e_Å": -0.02}, {"state": "the arriving gas", "is": "a molecule of HI", "lengths_Å": {"I133–H134": 1.61}, "stiff_vibrations_per_cm": [2345], "bonded_neighbours_Å": {"I133": "H134 1.61", "H134": "I133 1.61"}, "bader_charges_e": {"I133": 0.04, "H134": -0.04}, "homo_lumo_gap_eV": {"r²SCAN+rVV10": 5.61, "HSE06-D3(BJ)": 6.2}}, {"state": "the surface after the step", "is": "a minimum", "energy_eV": 0.84, "lengths_Å": {"N91–H134": 1.02, "I133–H134": 2.4, "Ga85–I133": 2.75}, "stiff_vibrations_per_cm": [1630, 2844, 3376, 3634], "bonded_neighbours_Å": {"Ga85": "O97 1.86, N79 1.99, N81 2.00, I133 2.75", "N91": "H134 1.02, H109 1.05, Ga76 1.93, Ga74 1.94", "I133": "Ga85 2.75", "H134": "N91 1.02"}, "bader_charges_e": {"Ga85": 1.55, "N91": -1.46, "I133": -0.46, "H134": 0.39, "sum over the atoms from the gas": -0.07}, "gap_eV": {"r²SCAN+rVV10": 2.62, "HSE06-D3(BJ)": 3.49}, "band_edges_from_the_vacuum_eV": {"r²SCAN+rVV10": {"highest_filled": -6.65, "lowest_empty": -4.03}, "HSE06-D3(BJ)": {"highest_filled": -7.2, "lowest_empty": -3.71}}, "dipole_e_Å": -0.23, "other_bonds_since_the_reactants": "Ga85–N91 parted"}]}, "structures": {"about": "Positions in Å of the reacting groups and the atoms that hold them, with the vacuum along +z. The minima and saddles are r²SCAN+rVV10's. The slab is periodic in its plane, so two bonded atoms may be printed a cell apart.", "the surface before the step": "Ga74 -4.94 9.11 16.43; Ga76 -2.15 10.62 16.43; N79 -3.40 6.26 16.42; N81 -0.60 7.78 16.43; Ga85 -2.29 7.55 17.37; N91 -3.22 9.26 17.31; O97 -2.07 6.85 19.05; H109 -3.43 9.62 18.25", "the surface after the step": "Ga74 -5.00 9.10 16.41; Ga76 -2.11 10.69 16.38; N79 -3.34 6.25 16.58; N81 -0.64 7.78 16.50; Ga85 -1.98 7.06 17.79; N91 -3.40 9.64 17.36; O97 -0.71 6.38 18.96; H109 -3.75 10.24 18.14; I133 -3.33 7.83 20.06; H134 -3.02 8.88 17.93"}, "run_times": ["search for the step's paths with the learned potential PET-MAD and D3(BJ), 2 runs (134 atoms): 5,502 to 6,851 s each on 16 vCPUs (AMD EPYC, Intel Xeon).", "starts for a second search with the learned potential PET-MAD and D3(BJ), 2 runs (134 atoms): 259 to 319 s each on 8 vCPUs (AMD EPYC).", "searches for saddles and their ends with a learned potential, and not DFT, 2 runs (134 atoms): 38 to 91 s each on one shared H100.", "single points on a second search's paths with the learned potential PET-MAD and D3(BJ), 2 runs (134 atoms): 40 to 42 s each on 4 vCPUs (AMD EPYC, Intel Xeon).", "r²SCAN+rVV10 relaxation in VASP, with the learned potential PET-MAD choosing the steps (132 atoms): 1,681 s on 16 vCPUs (AMD EPYC).", "r²SCAN+rVV10 single point in VASP, after a rough start in RPBE, 2 runs (132 to 134 atoms): 428 to 774 s each on 32 vCPUs (AMD EPYC, Intel Xeon).", "r²SCAN+rVV10 relaxation of a molecule in VASP, with the learned potential PET-MAD choosing the steps (2 atoms): 52 s on 8 vCPUs (AMD EPYC).", "r²SCAN+rVV10 single point of a molecule in VASP, after a rough start in RPBE (2 atoms): 125 s on 8 vCPUs (AMD EPYC).", "r²SCAN+rVV10 search for saddles and their ends in VASP, with the learned potential PET-MAD choosing the steps, 2 runs (134 atoms): 7,740 to 65,645 s each on 32 vCPUs (AMD EPYC).", "search for the lowest product with the learned potential PET-MAD and D3(BJ) (134 atoms): 227 s on 16 vCPUs (Intel Xeon).", "r²SCAN+rVV10 relaxation in VASP, with the learned potential PET-MAD choosing the steps (134 atoms): 808 s on 32 vCPUs (Intel Xeon).", "rev-vdW-DF2 single point of a molecule in VASP, after a rough start in RPBE (2 atoms): 33 s on 8 vCPUs (AMD EPYC).", "RPBE single point of a molecule in VASP, after a rough start in RPBE (2 atoms): 17 s on 8 vCPUs (AMD EPYC).", "HSE06-D3(BJ) single point of a molecule in VASP, after a rough start in RPBE (2 atoms): 26 s on 8 vCPUs (AMD EPYC).", "rev-vdW-DF2 single point in VASP, after a rough start in RPBE, 2 runs (132 to 134 atoms): 435 to 615 s each on 16 vCPUs (AMD EPYC, Intel Xeon).", "RPBE single point in VASP, after a rough start in RPBE, 2 runs (132 to 134 atoms): 401 to 557 s each on 16 vCPUs (AMD EPYC, Intel Xeon).", "HSE06-D3(BJ) single point in VASP, after a rough start in RPBE, 2 runs (132 to 134 atoms): 985 to 3,053 s each on 32 vCPUs (AMD EPYC).", "r²SCAN+rVV10 force constants by finite differences in VASP, 2 runs (132 to 134 atoms): 7,213 to 8,185 s each on 32 vCPUs (AMD EPYC, Intel Xeon).", "r²SCAN+rVV10 force constants by finite differences in VASP (2 atoms): 300 s on 8 vCPUs (AMD EPYC)."]}